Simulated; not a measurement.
{"formula": "LuFe2O4", "space_group": "R-3m", "property": "sound speeds, the Debye temperature, and rough estimates of the thermal conductivity", "method": {"name": "Christoffel's equation for sound, starting from the crystal as relaxed in rVV10", "program": "VASP 6.6.1", "in_general": "The elastic constants, from strained cells in the ground state's own method, give the speeds and the Debye temperature. Cahill's model gives the conductivity of a glass, and Slack's formula a rough one for the crystal, with no scattering calculated and the anharmonicity guessed from Poisson's ratio. In our test on 51 measured crystals, with r²SCAN's elastic constants, Slack's was typically off by a factor of 2.6, either way. The ground state's own program gives the stresses. Our own scripts fit the elastic constants to them, and apply the published formulas.", "caveats": ["The ground state's runs didn't search the filling of the open d or f shell, so a state of lower energy, perhaps with a gap, may have been missed."]}, "caution": "Some of these results are doubtful; see the notes after them.", "structure": {"cell": {"a": 3.439, "c": 25.427}, "sites": [["Lu", "3a", 0, 0, 0], ["Fe", "6c", 0, 0, 0.2132], ["O", "6c", 0, 0, 0.127], ["O", "6c", 0, 0, 0.2914]], "relaxed_in": "rVV10", "starting_structure": "a calculated one from the Materials Project"}, "values": {"longitudinal_sound_speed_of_a_polycrystal_in_km/s": null, "shear_sound_speed_of_a_polycrystal_in_km/s": null, "Debye_mean_of_the_sound_speeds_in_km/s": null, "highest_sound_speed_in_any_direction_in_km/s": null, "lowest_sound_speed_in_any_direction_in_km/s": null, "acoustic_impedance_of_a_polycrystal_in_MRayl": null, "Debye_temperature_from_the_elastic_constants_in_K": null, "least_lattice_thermal_conductivity_at_300_K_by_Cahill's_model_in_W/(m_K)": null, "lattice_thermal_conductivity_at_300_K_by_Slack's_formula_in_W/(m_K)": null}, "notes_on_the_results": {"notes": ["Sound, from the elastic constants by VASP's rVV10: not settled, since a strained cell's calculation failed."]}, "run_times": {"this_calculation": ["The learned potential PET-OMat, finite-difference Hessian to precondition DFT's relaxation, 5 runs (14 atoms): 8 to 10 s each on 4 vCPUs (Intel Xeon), summing to 44 s.", "VASP, rVV10 relaxation in a fixed cell for the elastic constants, 4 runs (14 atoms, 1,008 k-points, spin-polarised): from 2.3 h (3 steps) to 3.3 h (4 steps) on 16 vCPUs, summing to 11 h.", "VASP, rVV10 relaxation in a fixed cell for the elastic constants, unfinished (14 atoms, 1,008 k-points, spin-polarised): 6.0 h on 16 vCPUs (Intel Xeon).", "Together these used 269 vCPU-hours."]}}